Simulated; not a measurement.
{"formula": "MgTaF6", "space_group": "P-1", "property": "magnetic ground state among collinear orders", "method": {"name": "r²SCAN", "program": "dft", "known_error": "On insulators without a U in our tests, it told rightly whether a magnet has a net moment or is an antiferromagnet in 124 of 135, missed measured ordered moments by 0.4 μB on average, and gave an order to 9 of 22 that really have none. Its competing phases and elements may have used any of our builds. Put on one zero, their energies agreed within 0.13 meV per atom in nine of ten, but about one magnetic run in fifty ended in another state."}, "notes": ["The moments are spins alone, and a site's is that within a sphere whose radius is about 0.4 of its atom's shortest bond. That holds only a third to three quarters of a 4d or 5d ion's spin.", "The values with spin–orbit coupling rest on a further run, with no atom moved and the spins started along c. All the others leave it out.", "The magnetic orders were compared without spin–orbit coupling, which is strong on Ta, and can change which is lowest."], "caution": "Some of these results are doubtful; see the notes after them.", "values": {"magnetic_order": "ferromagnetic", "kind_of_order_is_decided_in_this_method": false, "net_moment_μB_per_formula_unit": 1.0, "magnetisation_T": 0.1, "site_moments_μB": {"Ta": 0.4}, "with_spin_orbit": {"sizes_of_spin_moments_μB": {"Ta": 0.39}, "net_spin_moment_μB_per_formula_unit": 0.97}, "without_it_on_the_same_k_points": {"sizes_of_spin_moments_μB": {"Ta": 0.4}, "net_spin_moment_μB_per_formula_unit": 1.0}, "list_of_orders": [{"order": "spins opposed in none of the Ta–Ta pairs at 5.11 Å, none at 5.22 Å and all at 5.33 Å", "energy_meV_per_magnetic_atom": -0.1}, {"order": "parallel spins", "energy_meV_per_magnetic_atom": 0}, {"order": "spins opposed in all of the Ta–Ta pairs at 5.11 Å, all at 5.22 Å and none at 5.33 Å", "energy_meV_per_magnetic_atom": 0.0}, {"order": "spins opposed in none of the Ta–Ta pairs at 5.11 Å, all at 5.22 Å and all at 5.33 Å", "energy_meV_per_magnetic_atom": 0.0}]}, "structure": {"cell": {"a": 5.106, "b": 5.22, "c": 5.328, "alpha": 65.07, "beta": 66.1, "gamma": 64.24}, "sites": [["Mg", "1a", 0, 0, 0], ["Ta", "1h", 0.5, 0.5, 0.5], ["F", "2i", 0.1674, 0.3322, 0.7555], ["F", "2i", 0.257, 0.8575, 0.2579], ["F", "2i", 0.3267, 0.7474, 0.7621]], "relaxed_in": "r²SCAN", "starting_structure": "a calculated one from the Alexandria database"}, "ground_state": {"method": "r²SCAN", "program": "dft", "energy_above_hull_meV_per_atom": 72}, "notes_on_the_results": {"notes": ["By their coarse meshes of k-points, the list's energies can be several meV off.", "The lowest orders that were compared lie within 1 meV per magnetic atom of each other, so in this method the crystal would order only below about 10 K, if at all, unless other pairs of spins couple more strongly.", "The magnetic order is undecided, since the lowest states are too close to rank with confidence. One of them has opposed spins and no net moment, and the values are for another.", "No state is clearly lower than this one, of those found from nine collinear starts. The list's distances and energies, per Ta, are from rougher runs with fewer k-points, on the structure relaxed from parallel spins. With the full k-points, and relaxed only where that promised a gain, the best other state lies 0.1 meV per Ta lower. That is so slight that parallel spins are shown by convention. The gap depends on the order: in r²SCAN and on the same k-points, another state, with opposed spins and no net moment, has a gap that is 0.09 eV wider. The list leaves out further states, from +0.1 up.", "Without a U, the gap in r²SCAN of a compound with moments on an open d shell can be several times too narrow."]}}